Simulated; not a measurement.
{"formula": "CaSc2O4", "space_group": "Fd-3m", "property": "point defect", "of": {"defect": "F on O's site"}, "method": {"name": "r²SCAN supercell at one k-point, searched from several starting structures in PBEsol, corrected for its size, and set against HSE06's band edges", "program": "VASP 6.6.1, with our DFT code for the band edges and the permittivity, and pydefect 0.10.1 for the correction"}, "notes": ["Charges from +1 to −1 were calculated, in a supercell of 84 atoms whose images lie 11.1 Å apart. There, at one mean-value k-point, away from Γ, VASP relaxed ten defect structures with PBEsol, and then, with r²SCAN, the best at each charge that the defect held. A relaxation stops, often at its first step in the second functional, once it is predicted to gain under 4 meV more in the first or 8 meV in the second, and that gain is counted. One that runs out of steps may have up to 50 meV left. The size correction (after Kumagai and Oba) uses a static permittivity of 16.3.", "The remaining notes are on the crystal's structure and ground state.", "The gap in r²SCAN is typically 20 to 30% too narrow, by our tests."], "caution": "Some of these results are doubtful; see the notes after them.", "structure": {"origin_choice": 2, "cell": {"a": 9.068}, "sites": [["Ca", "8a", 0.125, 0.125, 0.125], ["Sc", "16d", 0.5, 0.5, 0.5], ["O", "32e", 0.2662, 0.2662, 0.2662]], "relaxed_in": "r²SCAN", "starting_structure": "a calculated one from the Open Quantum Materials Database"}, "values": {"host_band_gap_eV": 5.57, "stable_charges": [1, 0], "further_charges_may_be_stable": true, "transition_levels": [{"charges": "+1/0", "above_valence_band_eV": null, "below_conduction_band_eV": null}], "formation_energy_with_fermi_level_at_valence_band_top_eV": {"+1": -4.05, "0": null}, "formation_energy_with_fermi_level_in_mid_gap_eV": -1.26, "growth_for_these_energies": {"favours_the_defect": "most", "chemical_potentials_from_elements_at_0_K_eV": {"F": -6.36, "O": -6.43}, "in_equilibrium_with": ["the phases into which the crystal would decompose, in its place", "elemental Sc", "solid CaO from the Materials Project", "solid Sc₂O₃ from the Materials Project", "solid CaF₂ from the Materials Project"]}, "unpaired_electrons": {"+1": 0, "0": 1}}, "ground_state": {"method": "r²SCAN", "program": "our DFT code", "energy_above_hull_meV_per_atom": 25, "magnetic_order": "none"}, "notes_on_the_results": {"notes": ["Aligned by the mean electrostatic potential, HSE06's valence-band top lies 0.70 eV below r²SCAN's, and its conduction-band bottom 0.55 eV above r²SCAN's, whose gap is 4.32 eV with the supercell's settings. Unless it is said below, a deep level stays put while those edges move, so its depth changes by that edge's shift.", "It isn't known whether the defect can turn negative.", "At a charge of +1, it has 1 Ca at 2.24 Å and 3 Sc at 2.30 Å, where O had 3 Sc at 2.13 Å and 1 Ca at 2.22 Å. At a charge of 0 the defect has the localised electron. 32% of its orbital is on one Sc, with 19% in all on two more Sc nearby. The first Sc's 5 bonds to O, of 2.02 to 2.12 Å, lengthen by between 0.03 and 0.06 Å, and its bond to F, of 2.29 Å, hardly changes.", "These energies put the crystal 8 meV per atom above its competing phases of other formulas, which is within the functional's error, so it is taken as level with them, which narrows the chemical potentials' range or fixes them.", "The following capture's numbers are only for information, and aren't settled, since the energy of one of its two charges isn't. At a charge of 0 the defect can capture a hole from the valence-band top, which frees 5.35 eV. The atoms then move, by 0.8 amu^½ Å in mass-weighted distance, and give 0.60 eV to phonons, so the emission peaks at 4.75 eV. Of that relaxation, 0.35 eV is the correction for the cell's size, mostly for the ions' polarisation beyond it. The motion and its forces are only those within the cell. By the forces that set off that motion, the phonons' mean energy is 69 meV, and so the Huang–Rhys factor is 8.6. That makes the band 0.48 eV wide at half its height in the cold, and 0.51 eV at 300 K. The two states' parabolas cross 9.5 eV up, which is the classical barrier to capture without light. Any error in HSE06's gap passes into these energies.", "At a charge of −1 the extra electrons spread widely from each of the search's usual starting structures that settled in PBEsol, whose conduction band lies too low. So four distorted starting structures were relaxed again at a k-point where that band lies 0.33 eV higher. None gave a settled structure with those electrons localised in the gap. A DX centre isn't ruled out.", "At a charge of 0 the electron is loosely trapped. In our tests such ones came out up to 1.1 eV deeper than in HSE06, so that charge's energy and levels aren't settled.", "These numbers aren't settled, and are only for information. With the Fermi level at the valence-band top, the formation energy came out at 1.30 eV at a charge of 0. A localised carrier's energy is from an orbital of the distorted cell without it, and moves with its band edge from r²SCAN to HSE06. Counted from the valence-band top, the runs put the level (+1/0) at 5.35 eV.", "F₂ and O₂ are taken as no richer than at 1000 K and 1 bar, and all else is at 0 K. With the Fermi level less than 4.05 eV above the valence-band top its energy is below zero, so it would form until it had pushed the Fermi level back.", "Only the nearest neighbours are listed, so longer bonds may be left out. HSE06 often makes so wide a gap too narrow, by a few tenths of an eV or, in the widest, by over 2 eV, so levels may lie further from one edge or both than is given, and one just inside the true gap may be missed. The edges' error also passes into the formation energies of charged states, and of those with a shallow or localised carrier.", "The remaining notes are on the crystal's structure and ground state.", "The crystal lies 25 meV per atom above another structure of this formula, a measured one (COD 1528585) in space group Pnma."], "on_the_method": {"known_error": "Twenty donors' levels were 0.15 eV from measured ones on average, but the seven deeper than 0.1 eV were 0.4 off and the worst 1.4; formation energies were 0.5 eV off for Schottky and Frenkel pairs, nearly all in halides, and a like calculation of neutral oxygen vacancies was 0.8 eV off."}}, "run_times": {"this_property": ["Our DFT code, r²SCAN single point (14 atoms, 4×4×4 k-mesh): 6 s on 4 vCPUs (Intel Xeon).", "Our DFT code, HSE06 single point with band energies (14 atoms, 3×3×3 k-mesh, bands at 1 k-point): 11 s on 16 vCPUs (Intel Xeon).", "Our DFT code, r²SCAN single point with band energies (14 atoms, 5×5×5 k-mesh, bands at 4 k-points): 6 s on 4 vCPUs (Intel Xeon).", "Our DFT code, r²SCAN DFPT Γ-point phonons, permittivity and Born charges with their ground state (14 atoms, 4×4×4 k-mesh, further k-points of its own for the field's response): 21 s on 16 vCPUs (AMD EPYC).", "pydefect, finite-size charge corrections, 12 runs: 1 to 2 s each on 4 vCPUs, summing to 23 s.", "Its runs, timed or not, include those on the perfect crystal, and any on an element, but not those behind its hull of competing phases."]}}